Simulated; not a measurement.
{"formula": "BaNi2As2", "space_group": "I4/mmm", "property": "surface energy and work function", "of": {"face": "(1 0 3)", "termination": "Ni, with As at 0.62 Å beneath it as cut"}, "method": {"name": "r²SCAN on a slab", "program": "dft", "known_error": "In our r²SCAN tests, work functions were 0.2 eV too low on average and up to 0.7 (37 faces of 16 crystals), and five elements' mean surface energies within 21% of measurement; compounds' are untested."}, "notes": ["Those differ slightly, which adds to the error of any difference between the runs, and can by itself fail a check.", "The slab has no spin, so any moment that Ni would take up at the face is left out.", "The surface stress is rough: in our test on one face of a metal, it went from 0.8 to 1.9 N/m with the mesh and the thickness.", "The cut breaks 11.4 Ba–As (3.44 Å), 5.7 Ni–As (2.34 Å) and 5.7 Ni–Ni (2.89 Å) bonds per nm², for the two new faces together.", "The slab is bare and stoichiometric. A learned potential (PET-OMat) chose its cut and starting positions, from which r²SCAN relaxed it, with its middle held. A reconstruction may have been missed, and no other thickness was tried."], "structure": {"cell": {"a": 4.089, "c": 12}, "sites": [["Ba", "2a", 0, 0, 0], ["Ni", "4d", 0, 0.5, 0.25], ["As", "4e", 0, 0, 0.3444]], "relaxed_in": "r²SCAN", "starting_structure": "a calculated one from the Materials Project", "slab": {"atoms": 30, "thickness_A": 17.2, "surface_cell": {"a": 4.09, "b": 8.82, "gamma": 76.6}}}, "values": {"surface_energy_J_per_m2": 0.6, "work_function_eV": 3.57, "tensile_surface_stress_averaged_over_directions_N_per_m": 0.1, "outer_atoms_move_out_from_slab_middle_A": {"Ni": -0.53}}, "ground_state": {"method": "r²SCAN", "program": "dft", "energy_above_hull_meV_per_atom": 0, "magnetic_order": "none"}, "notes_on_the_results": {"notes": ["The remaining notes are on the crystal's structure and ground state.", "The crystal's relaxation began in space group C2/m with 5 atoms in the primitive cell, and ended within 0.03 Å of the higher symmetry of space group I4/mmm."]}, "run_times": {"this_property": ["The learned potential PET-OMat, first guess at the structure, which DFT may not use (5 atoms): 12 s on 4 vCPUs (AMD EPYC).", "The learned potential PET-OMat, screening and relaxations of candidate slabs, 3 runs (at most 112 atoms): from 37 s (1 face) to 3.5 min (12 faces) on 16 vCPUs, summing to 5.1 min.", "r²SCAN relaxation in a fixed cell, 4 runs (cell with vacuum): from 44 s (20 atoms, 54 k-points, 4 steps) to 71 s (30 atoms, 49 k-points, 5 steps) on 16 vCPUs, summing to 4.2 min.", "r²SCAN single point, 7 runs: from 22 s (5 atoms, 2,142 k-points) to 1.8 min (40 atoms, 63 k-points, cell with vacuum) on 16 vCPUs, summing to 6.0 min.", "r²SCAN single point (30 atoms, 100 k-points, cell with vacuum): 2.9 min on 16 vCPUs (AMD EPYC).", "Together these used 4.9 vCPU-hours.", "These runs were for 4 cuts of its faces together."]}}